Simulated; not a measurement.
{"formula": "La2NiSi", "space_group": "Amm2", "property": "relaxed structure and formation energy", "method": {"name": "r²SCAN", "program": "dft", "known_error": "On alloys and other crystals with few anions or none in our tests, it missed measured formation enthalpies by 0.05 eV per atom and volumes by 1.5% on average. Its competing phases and elements may have used one too. Put on one zero, their energies agreed within 0.13 meV per atom in nine of ten, but about one magnetic run in fifty ended in another state."}, "notes": ["A learned potential took the relaxation's first steps, and DFT finished it. No distortion of lower symmetry was looked for, except any that an order of spins or orbitals brings, so the crystal may be unstable against one.", "The hull is built from a list of measured and predicted phases of these elements, in the same method. Most of those were relaxed by a learned potential and then loosely by DFT, which in a few left the potential's cell as it was.", "In our tests the cohesive energies of 22 transition metals missed by 0.4 eV per atom on average, and a compound carries its elements' errors in proportion.", "The states at the Fermi level are averaged over about 0.1 eV.", "A label such as La1 counts that element's sites, in the structure's order.", "The formation energy is relative to double hcp La, ferromagnetic fcc Ni and diamond Si.", "Our list of phases has no other structure of this formula, so none was compared."], "structure": {"cell": {"a": 4.232, "b": 4.63, "c": 9.877}, "sites": [["La", "2a", 0, 0, 0], ["La", "2b", 0.5, 0, 0.3046], ["Ni", "2a", 0, 0, 0.7073], ["Si", "2b", 0.5, 0, 0.6113]], "relaxed_in": "r²SCAN", "before_relaxation": {"source": "a calculated one from the Alexandria database", "space_group": "Amm2", "cell": {"a": 4.218, "b": 4.483, "c": 10.252}, "sites": [["La", "2a", 0, 0, 0], ["La", "2b", 0.5, 0, 0.2964], ["Ni", "2a", 0, 0, 0.7031], ["Si", "2b", 0.5, 0, 0.5974]]}}, "values": {"formation_energy_eV_per_atom": -0.57, "energy_above_hull_meV_per_atom": 33, "cohesive_energy_eV_per_atom": 4.87, "band_gap_eV": 0.0, "states_at_fermi_level_per_eV_per_atom": 0.66, "unenhanced_sommerfeld_coefficient_mJ_per_K2_per_mol_of_atoms": 1.56, "density_g_per_cm3": 6.26, "volume_Å3_per_atom": 24.19, "magnetic_order": "none", "dimensions_of_bonding": 3, "is_polar": true, "nearest_neighbours_Å": {"Ni–Si": 2.32, "La–Ni": 2.89, "La–Si": 3.0}, "neighbours": {"La1": "3 Ni (1 at 2.89 and 2 at 3.09 Å), 4 Si at 3.32 Å and 6 La at 3.68 Å", "La2": "3 Si (2 at 3.00 and 1 at 3.03 Å), 4 Ni at 3.28 Å and 6 La at 3.68 Å", "Ni": "2 Si at 2.32 Å (132° apart) and 7 La (1 at 2.89, 2 at 3.09 and 4 at 3.28 Å)", "Si": "2 Ni at 2.32 Å (132° apart) and 7 La (2 at 3.00, 1 at 3.03 and 4 at 3.32 Å)"}, "lowest_mixture_of_other_formulas": [{"formula": "La11Ni4Si6", "space_group": "C2/m", "share_of_atoms": 0.64, "formation_energy_eV_per_atom": -0.636, "structure_is_by_analogy": true}, {"formula": "La3Ni3Si2", "space_group": "Pnma", "share_of_atoms": 0.268, "formation_energy_eV_per_atom": -0.661, "structure_is_from": "Alexandria"}, {"formula": "La7Ni3", "space_group": "P6_3mc", "share_of_atoms": 0.091, "formation_energy_eV_per_atom": -0.2, "structure_is_from": "the Materials Project"}], "energy_above_that_mixture_meV_per_atom": 33}, "notes_on_the_results": {"notes": ["The relaxed crystal is itself among the listed phases, one from Alexandria.", "No lower state came from starting with parallel or opposed spins."]}, "run_times": {"relaxation_and_ground_state": ["The learned potential PET-OMat, first guess at the structure, which DFT may not use (4 atoms): 7 s on 4 vCPUs (AMD EPYC).", "r²SCAN single point, 10 runs: from 8 s (4 atoms, 384 k-points, light settings) to 56 s (8 atoms, 168 k-points, spin-polarised, light settings) on 4 vCPUs (AMD EPYC), summing to 3.9 min.", "r²SCAN single point (8 atoms, 192 k-points, spin-polarised, light settings): 17 s on 16 vCPUs (AMD EPYC).", "r²SCAN relaxation (4 atoms, 420 k-points, 8 steps): 27 s on 4 vCPUs (AMD EPYC).", "r²SCAN relaxation (4 atoms, 2,200 k-points, 5 steps): 27 s on 16 vCPUs (AMD EPYC).", "r²SCAN single point with band energies (4 atoms, 504 k-points, bands at 370 k-points): 33 s on 4 vCPUs (AMD EPYC).", "Together these used 32 vCPU-minutes."]}}